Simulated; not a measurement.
{"formula": "Ca2B8O13(OH)2", "space_group": "P-1", "property": "effective masses", "method": {"name": "r²SCAN without spin–orbit coupling or phonons, as the bare bands' conductivity masses, averaged over each edge's carriers at 300 K", "program": "The DFT code and BoltzTraP2 26.3.1", "known_error": "We have no test on bands as narrow as its holes', whose masses depend strongly on the functional, and whose real carriers often hop as small polarons, while in our tests the electrons' masses of 12 semiconductors were 8% off HSE06's."}, "notes": ["A carrier's mass is the harmonic mean over directions.", "The distance to the next band is the least at one k-point, among the states within 0.1 eV of the edge.", "A density-of-states mass gives the effective density of states at 300 K, and can lie under the conductivity mass where a band isn't parabolic.", "Coordinates of k are in the reciprocal axes of the conventional cell.", "The remaining notes are on the crystal's structure and ground state.", "The gap in r²SCAN is typically 20 to 30% too narrow, by our tests."], "values": {"electron_mass_mₑ": 0.66, "electron_masses_by_direction_mₑ": {"at 11° from c": 0.59, "at 10° from the normal to the ac plane": 0.66, "at 10° from a": 0.74}, "electron_density_of_states_mass_mₑ": 0.65, "effective_density_of_conduction_states_at_300_K_per_cm3": 1.3e+19, "conduction_bottom_at": "Γ", "distance_to_the_next_conduction_band_eV": 0.99, "hole_mass_mₑ": 17, "hole_masses_by_direction_mₑ": {"at 19° from [101]": 8.0, "at 19° from [11−1]": 37, "at 23° from [1−1−1]": 39}, "hole_density_of_states_mass_mₑ": 12, "effective_density_of_valence_states_at_300_K_per_cm3": 1.1e+21, "valence_top_at": "near k = (0.4, 0.25, 0)", "distance_to_the_next_valence_band_eV": 0.07}, "structure": {"cell": {"a": 6.419, "b": 9.333, "c": 10.029, "alpha": 116.96, "beta": 90.79, "gamma": 99.08}, "sites": [["Ca", "2i", 0.0137, 0.176, 0.2196], ["Ca", "2i", 0.3262, 0.1833, 0.6699], ["H", "2i", 0.3265, 0.1421, 1.0036], ["H", "2i", 0.3393, 0.3616, 0.9911], ["B", "2i", 0.0682, 0.1921, 0.9218], ["B", "2i", 0.0811, 0.4036, 0.6272], ["B", "2i", 0.2286, 0.8278, 0.472], ["B", "2i", 0.247, 0.9411, 0.2798], ["B", "2i", 0.2653, 0.532, 0.3437], ["B", "2i", 0.2887, 0.7395, 0.0212], ["B", "2i", 0.4206, 0.6097, 0.7604], ["B", "2i", 0.4399, 0.8419, 0.6886], ["O", "2i", 0.0015, 0.2398, 0.5529], ["O", "2i", 0.0262, 0.9179, 0.2297], ["O", "2i", 0.0496, 0.4846, 0.3495], ["O", "2i", 0.0926, 0.7464, 0.9722], ["O", "2i", 0.1767, 0.0957, 0.9798], ["O", "2i", 0.2202, 0.3207, 0.9146], ["O", "2i", 0.2795, 0.9533, 0.4274], ["O", "2i", 0.2879, 0.4469, 0.6781], ["O", "2i", 0.2991, 0.908, 0.6356], ["O", "2i", 0.3387, 0.7236, 0.721], ["O", "2i", 0.3479, 0.1022, 0.2863], ["O", "2i", 0.3504, 0.6926, 0.3938], ["O", "2i", 0.3555, 0.8119, 0.1718], ["O", "2i", 0.3626, 0.4024, 0.2808], ["O", "2i", 0.4313, 0.6687, 0.923]], "relaxed_in": "r²SCAN", "starting_structure": "a measured one from the Crystallography Open Database"}, "ground_state": {"method": "r²SCAN", "program": "dft", "energy_above_hull_meV_per_atom": 0, "magnetic_order": "none"}, "run_times": {"this_property": ["r²SCAN single point with band energies, 6 runs (54 atoms, 24 k-points): from 13 s (bands at 1 k-point) to 98 s (bands at 320 k-points) on 16 vCPUs (AMD EPYC), summing to 4.9 min.", "BoltzTraP2, band interpolation and Boltzmann transport (54 atoms, 8 bands, 574 irreducible k-points): 5 s on 4 vCPUs (AMD EPYC).", "Together these used 79 vCPU-minutes."]}}